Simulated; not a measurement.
{"formula": "CrAl10", "space_group": "Fd-3m", "property": "magnetic ground state among collinear orders", "method": {"name": "r²SCAN", "program": "dft", "known_error": "On metals of V to Ni other than oxides and halides in our tests, it told rightly whether a magnet has a net moment or is an antiferromagnet in 82 of 96, made strong magnets' net moments 14% too large on average, and gave moments to 13 of 22 that have no magnetic order. Its competing phases and elements may have used any of our builds. Put on one zero, their energies agreed within 0.13 meV per atom in nine of ten, but about one magnetic run in fifty ended in another state."}, "notes": ["The moments are spins alone, and a site's is that within a sphere whose radius is about 0.4 of its atom's shortest bond.", "The polarisation is averaged over about 0.1 eV.", "Moments that are too large can reverse the polarisation's sign, as they do in iron.", "r²SCAN puts the magnetic metals Cr, Fe and Co too low in energy beside many of their compounds, so one that has been made can seem unstable, most of all where that element is among its competing phases.", "In our tests r²SCAN made most magnetic metals' net moments too large, a few by over half. A weak moment can be several times too large, and even a large one may not be real."], "caution": "Some of these results are doubtful; see the notes after them.", "structure": {"origin_choice": 2, "cell": {"a": 14.267}, "sites": [["Cr", "16c", 0, 0, 0], ["Al", "16d", 0.5, 0.5, 0.5], ["Al", "48f", 0.263, 0.125, 0.125], ["Al", "96g", 0.0594, 0.0594, 0.8239]], "relaxed_in": "r²SCAN", "starting_structure": "a guess, made by putting other elements into another crystal's structure, and relaxing or resizing it with learned potentials"}, "values": {"magnetic_order": "ferromagnetic", "kind_of_order_is_decided_in_this_method": true, "net_moment_μB_per_formula_unit": 1.14, "magnetisation_T": 0.073, "site_moments_μB": {"Cr": 1.36}, "spin_polarisation_at_fermi_level_percent": 15, "list_of_orders": [{"order": "parallel spins", "energy_meV_per_magnetic_atom": 0}, {"order": "spins opposed in 1/4 of the Cr–Cr pairs at 5.05 Å", "energy_meV_per_magnetic_atom": 17.7}, {"order": "spins opposed in 1/3 of the Cr–Cr pairs at 5.05 Å", "energy_meV_per_magnetic_atom": 18.9}, {"order": "spins opposed in 2/3 of the Cr–Cr pairs at 5.05 Å", "energy_meV_per_magnetic_atom": 42}]}, "ground_state": {"method": "r²SCAN", "program": "dft", "energy_above_hull_meV_per_atom": 51}, "notes_on_the_results": {"notes": ["By their coarse meshes of k-points, the list's energies can be several meV off.", "This is the lowest state found from eight collinear starts. The list's distances and energies, per Cr, are from rougher runs with fewer k-points, on the structure relaxed from parallel spins. With the two compared states relaxed and with the full k-points, the best other state (spins opposed in 1/3 of the pairs at 5.05 Å) lies 9.9 meV per Cr higher. The list leaves out the state without moments, which lies at +73."]}}